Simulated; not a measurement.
{"formula": "Ba2LuTaO6", "space_group": "Fm-3m", "property": "spin–orbit splittings at the band edges", "method": {"name": "r²SCAN with spin–orbit coupling", "program": "dft", "known_error": "In our tests on 11 semiconductors with no atom heavier than tellurium, r²SCAN's split-off energies were typically 5% under the measured ones (in Carrier and Wei, arXiv:cond-mat/0403409), while its gaps are usually too narrow, and its spin splittings have had only one test against measurement (Sakano et al., arXiv:1205.3005)."}, "notes": ["The bands, and so the gap, were made self-consistent with spin–orbit coupling, with no atom moved.", "The crystal has an inversion, which with time reversal keeps every level twofold, so no band's spins are split.", "r²SCAN puts lutetium's filled 4f level too high, so it may form the valence top here or mix into it, where a real crystal's doesn't.", "The remaining notes are on the crystal's structure and ground state.", "In a wide-gap oxide of Ti, V, Nb, Ta, Mo or W, the gap in r²SCAN is typically 0 to 15% below the measured edge of absorption, by our tests.", "With spin–orbit coupling a gap in r²SCAN is usually too narrow, so it needn't be nearer the real one than the gap without."], "values": {"r²SCAN_gap_without_the_coupling_eV": 3.96, "r²SCAN_gap_with_the_coupling_eV": 3.73, "valence_top_at": "Γ", "conduction_bottom_at": "Γ", "valence_spin_splitting_meV": 0, "valence_spin_splitting_coefficient_α_eV_Å": 0, "conduction_split_off_energy_eV": 0.29, "conduction_spin_splitting_meV": 0, "conduction_spin_splitting_coefficient_α_eV_Å": 0}, "structure": {"cell": {"a": 8.385}, "sites": [["Ba", "8c", 0.25, 0.25, 0.25], ["Lu", "4a", 0, 0, 0], ["Ta", "4b", 0.5, 0.5, 0.5], ["O", "24e", 0.2621, 0, 0]], "relaxed_in": "r²SCAN", "starting_structure": "a calculated one from the Materials Project"}, "ground_state": {"method": "r²SCAN", "program": "dft", "energy_above_hull_meV_per_atom": 0, "magnetic_order": "none"}, "notes_on_the_results": {"notes": ["Without the coupling, the conduction edge at Γ is a threefold level. With it, the edge there is fourfold, counting spins, and a twofold level lies 294 meV higher, which is the split-off energy.", "Without the coupling, the valence edge isn't a threefold level that lies clear of the other bands, so it gets no split-off energy."]}, "run_times": {"this_property": ["r²SCAN+SOC single point with band energies (10 atoms, 4×4×4 k-mesh, with a search for the band edges over many further k-points): 7 s on 16 vCPUs (AMD EPYC)."]}}